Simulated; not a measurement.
{"fragment": "H", "formula": "H", "covered_by": "CH3*, 12 in the cell, or 7.9 a nm²", "face": "TaSi₂(10-12)", "about": "Part of a network of reactions for the thermal atomic layer deposition of TaSi2 on itself. The slab was cut from the crystal at rev-vdW-DF2's lattice (a = 4.800, c = 6.586 Å), and is 7.6 Å thick, with its lowest 52% of atoms held and Si outermost. In rev-vdW-DF2 it had the lowest surface energy of 24 endings of 6 low-index faces that aren't polar, each in its smallest cell, at chemical potentials midway between those of the film's equilibria with its two neighbouring solids. In rev-vdW-DF2's tests of this slab with Cl, CO and an adatom, a finer k-mesh than the energies' moved an energy of adsorption by up to 0.009 eV (0.6%), a wider cell (where the site was the same) by 0.01 eV (0.7%), and more held layers by 0.06 eV (3.8%), where the percentages are of those energies' mean size.", "method": "Plane-wave PAW DFT in our DFT code. rev-vdW-DF2 made the structures and vibrations, from starts that learned potentials proposed, and r²SCAN+rVV10, optB88-vdW and RPBE are single points on those structures. optB88-vdW is close kin to rev-vdW-DF2, so their agreement shows little. RPBE has no dispersion, so it binds large fragments too weakly, to the slab and to each other. A star marks what is adsorbed. Energies are electronic, with no zero-point energy unless they say so. PET-MAD ran with D3 dispersion. The slab is Ta27Si60, with its lowest 45 atoms held, in a cell of 1.53 nm² by 22.5 Å, with a dipole correction. Its k-mesh is 2×2 shifted for structures and 3×3 shifted for energies, which are extrapolated from a Gaussian smearing of 0.2 eV. Each energy had a search for lower electronic states. rev-vdW-DF2's also tested for a magnet, and the other methods have spin only where it found one. In a bond or a structure the slab's atoms are marked (s) and the layer's (l), and z is from the slab's highest atom under the layer alone. Atoms count as bonded within 1.22 times the sum of their covalent radii plus 0.1 Å, and hollows of different stacking aren't told apart. Wavenumbers are with the slab held still, so by the reduced mass the stretch of a bond to one of its atoms is too low, by up to about half where that atom is much the lighter. The layer is held still too, so the stretch of a heavy atom's bond to one of its light atoms can be several times too low. The layer's copies are spectators, and whatever the equation names is added to them. Every structure has that same count, which stay whole on the slab but are arranged anew, and its energy is taken against the layer alone, as its own search arranged it, which needn't be the lowest way. What is added can squeeze the spectators into the rest of a small cell, which can cost more than on a wide face at this coverage. Only a metal atom that is added, bare or in a complex, may bond to spectators, and not if one of its ligands is their like. Any other bond to one counts as another species, and so as another step. Whether such a layer would form, or last at a process's temperature, isn't tested here.", "the_layer_alone_in_rev-vdW-DF2": {"copies_by_their_bonds": {"C to 1 Si": 7, "C to 1 Si and 1 Ta; H to 1 Ta": 3, "C to 1 Ta": 2}, "it_rebuilds_the_face": "It moves atoms of the slab by up to about 1.1 Å."}, "known_errors": ["Against 9 binding energies of H, O and small molecules on Ru, Rh and Ir, derived from measurements, the mean absolute error was 0.33 eV (29% of the mean size) in rev-vdW-DF2, 0.49 (43%) in r²SCAN+rVV10, 0.33 (29%) in optB88-vdW and 0.29 (25%) in RPBE. In rev-vdW-DF2, all of them were too strong. RPBE's error is mostly that of NH₃ and two alkanes, which it binds too weakly or not at all. In rev-vdW-DF2, 7 differences between them of over 0.2 eV (0.61 on average) were 25% off, and 100% had the right sign. So rev-vdW-DF2 missed our pass mark (0.2 eV and 25%, with differences under 50% off and 85% right in sign). Trends between faces are barely tested. No measured case had a halogen, a precursor or a large ligand, or was on Mo or a compound.", "That check is of clean faces. Among spectators only two values were checked, water's binding among O on Ru and CO's barrier to burning among O on Rh (with 0.44 of a layer, against the measured 0.5), and the mean absolute error was 0.18 eV (20% of the mean size) in rev-vdW-DF2, 0.33 (37%) in r²SCAN+rVV10, 0.18 (21%) in optB88-vdW and 0.27 (30%) in RPBE. These are too few for a pass.", "A lower arrangement may exist. A fragment that is no step's reactant has seldom had such a start.", "Of 161 random states and tops on covered faces, a search twice as long from another seed found one lower by over 0.1 eV for 29 (18%), by 1.12 eV at most, and only a higher one for 25. It found one for 1 of the 2 that had none.", "In 14 random cases with no spin in the narrower cells, VASP's r²SCAN+rVV10 gave the saddles' heights over their two ends within 0.008 eV of this program's on average (1.0% of their mean size), and 0.04 eV at worst."], "search": "The learned potential PET-MAD relaxed 118 starts, and then 64 changes to the lowest. Some were set aside, as a spectator broke up (5 starts); a spectator rose out of contact with the slab (2 starts); one of the slab's atoms left its site (1 start). Another learned potential relaxed the lowest again. DFT relaxed 5 of the proposed structures.", "reaction": "0.5 H2(g) → H*", "its_energy_eV": {"covered": {"rev-vdW-DF2": -0.73, "r²SCAN+rVV10": -0.85, "optB88-vdW": -0.68, "RPBE": -0.49, "range": "0.36 eV, 52% of their mean size (0.17 eV without RPBE)", "signs": "agree"}, "clean": {"rev-vdW-DF2": -0.36, "r²SCAN+rVV10": -0.46, "optB88-vdW": -0.33, "RPBE": -0.22}}, "rise_from_the_clean_face_eV": {"rev-vdW-DF2": -0.37, "r²SCAN+rVV10": -0.39, "optB88-vdW": -0.36, "RPBE": -0.27, "range": "0.12 eV, 35% of their mean size (0.03 eV without RPBE)", "signs": "agree"}, "in_rev-vdW-DF2": {"bonded": "H to 1 Si and 1 Ta", "bonded_on_the_clean_face": "H to 1 Si and 1 Ta", "bonds_to_the_slab_Å": {"H1–Si(s)": [1.69], "H1–Ta(s)": [1.92]}, "bader_charge_e": -0.59, "work_function_eV": {"the_layer_alone": 3.86, "with_it": 3.71}, "wavenumbers_cm-1": "563 1169 1459", "to_the_nearest_spectators_Å": ["H1–H(l) 2.03", "H1–C(l) 2.67", "H1–H(l) 2.78"], "structure_Å": "H1 0.00 0.00 -0.26; Ta(s) 0.10 -0.99 -1.91; Si(s) -1.68 0.14 -0.11; H(l) 1.06 0.94 1.18; C(l) -1.72 -0.35 1.75; H(l) 1.47 -1.67 1.41"}, "notes_on_the_results": {"doubts": ["H*, with the layer, moves an atom of the slab by about 1.3 Å, so it doesn't simply lie on the face as that was cut."]}, "run_times": ["a search for a fragment's layers with the learned potential PET-MAD (167 atoms): 6,184 s on 16 vCPUs (AMD EPYC).", "anneals by molecular dynamics, and relaxations with a learned potential, and not DFT (135 atoms): 141 s on one shared H100.", "relaxations with a learned potential, and not DFT, 2 runs (135 to 136 atoms): 1 to 2 s each on one shared H100.", "rev-vdW-DF2 relaxation of a slab in our DFT code, 10 runs (135 to 136 atoms): 122 to 407 s each on 16 vCPUs (AMD EPYC, Intel Xeon).", "rev-vdW-DF2 single point on a slab in our DFT code, with a search for lower electronic states, 4 runs (135 to 136 atoms): 32 to 622 s each on 16 vCPUs (AMD EPYC, Intel Xeon).", "a search for a fragment's poses with the learned potential PET-MAD (88 atoms): 62 s on 16 vCPUs (AMD EPYC).", "a search for a fragment's poses among spectators with the learned potential PET-MAD (136 atoms): 749 s on 16 vCPUs (AMD EPYC).", "r²SCAN+rVV10 single point on a slab in our DFT code, with a search for lower electronic states, 2 runs (135 to 136 atoms): 172 to 357 s each on 16 vCPUs (AMD EPYC, Intel Xeon).", "optB88-vdW single point on a slab in our DFT code, with a search for lower electronic states, 2 runs (135 to 136 atoms): 185 to 232 s each on 16 vCPUs (Intel Xeon).", "RPBE single point on a slab in our DFT code, with a search for lower electronic states, 2 runs (135 to 136 atoms): 87 to 89 s each on 16 vCPUs (Intel Xeon).", "rev-vdW-DF2 force constants of an adsorbate by finite differences in our DFT code (136 atoms): 104 s on 16 vCPUs (AMD EPYC)."]}